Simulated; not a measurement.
{"material": "amorphous AlBN₂ on InGaAs₂", "family": "amorphous insulators on silicon, germanium and other cubic channels", "design": {"channel": "InGaAs2", "host": "B", "guest": "Al", "share": 0.5, "nitrogen": 1}, "what": "one cell of amorphous AlBN₂", "formula": "Al37B37N74", "method": "Quenched from the melt with the learned potential PET-MAD, which also gave the vibrations, and relaxed with its cell in r²SCAN (our DFT code). The gap with vibrations is from one snapshot, so its difference from the gap at rest is noisy. A gap is at Γ. It passes over one filled level for every 20 anions, and up to as many empty ones that are spread over fewer than ten atoms. The optical permittivity is from r²SCAN in VASP.", "check_against_measurements": {"summary": "This method failed its check, against internal photoemission from one group on 12 channels and photoemission from seven groups on silicon. Between channels, a change in the insulator's conduction edge over the channel's valence edge was 0.68 eV off (root mean square), where 0.5 was allowed and predicting no change gives 0.70. A change of insulator was 0.69 eV off for electrons, against 0.64, and 0.87 for holes, against 0.92. Without silica, both were about twice as far off as predicting no change. Against internal photoemission, the conduction edges of insulators other than silica lay 0.5 eV too low on silicon, on average, and 0.5 eV too high on germanium. Barriers for holes were 0.7 eV too high on average, and Al₂O₃'s and HfO₂'s on silicon 0.9 to 2.3 eV too high. Nine of the alloy channels weren't compared, SiGe among them. The channel's gap, which the barrier for electrons subtracts, is unchecked, as are the density, the permittivity and the bonds.", "properties": {}}, "caveats": ["By our own rule, a cell is partly crystallised if its cations' strongest Bragg peak is over half a perfect crystal's. Glassy ones have 0.15 to 0.4 of it, and some lie between.", "The hybrid's gaps of these glasses can miss those of real films by about 2 eV either way. Silica's is 9.9 eV against a measured 8.9 (Afanas'ev and Stesmans, 2000)."], "quench_ps": 13.8, "partly_crystallised": false, "density_g_cm3": 2.502, "optical_permittivity_zz": 3.925, "gap_ev": {"r2scan": 2.883, "hse06": 3.695, "dielectric_dependent_pbe0": 4.477, "dielectric_dependent_pbe0_with_vibrations": 4.248}, "cations": {"Al": {"anions_around": 4.135, "median_bond_angstrom": 1.901}, "B": {"anions_around": 2.838, "median_bond_angstrom": 1.454}}, "largest_force_left_ev_angstrom": 0.029, "structure_from_learned_potential": {"lattice_angstrom": [[11.748, 0.0, 0.0], [0.0, 11.748, 0.0], [0.0, 0.0, 11.748]], "sites_fractional": [["N", 0.1632, 0.7223, 0.3962], ["N", 0.2453, 0.4772, 0.0369], ["Al", 0.9123, 0.5592, 0.0694], ["Al", 0.5508, 0.2613, 0.2267], ["N", 0.0553, 0.9396, 0.681], ["N", 0.1112, 0.6107, 0.6495], ["N", 0.4279, 0.4553, 0.9272], ["N", 0.8436, 0.4751, 0.2012], ["Al", 0.5124, 0.669, 0.3637], ["N", 0.4839, 0.8053, 0.4543], ["B", 0.2624, 0.9647, 0.0359], ["B", 0.5073, 0.0942, 0.3737], ["N", 0.1601, 0.9683, 0.9621], ["B", 0.3646, 0.7824, 0.9665], ["N", 0.2238, 0.0551, 0.7283], ["B", 0.318, 0.4849, 0.3971], ["B", 0.7498, 0.9566, 0.8836], ["Al", 0.2935, 0.0313, 0.2616], ["B", 0.4481, 0.9038, 0.4111], ["N", 0.4534, 0.7281, 0.2171], ["N", 0.3361, 0.3609, 0.3959], ["N", 0.7009, 0.994, 0.9869], ["B", 0.9459, 0.0558, 0.3468], ["N", 0.5635, 0.7336, 0.7061], ["Al", 0.7073, 0.5133, 0.2856], ["Al", 0.6046, 0.7455, 0.5456], ["B", 0.9228, 0.3845, 0.8958], ["B", 0.9513, 0.2117, 0.0473], ["N", 0.8337, 0.3046, 0.5431], ["N", 0.7606, 0.5025, 0.4354], ["N", 0.1736, 0.917, 0.4837], ["Al", 0.4612, 0.5016, 0.5697], ["N", 0.9738, 0.0324, 0.4536], ["Al", 0.2097, 0.9151, 0.6406], ["Al", 0.021, 0.3673, 0.7271], ["N", 0.0346, 0.5373, 0.1594], ["B", 0.0959, 0.0312, 0.7474], ["N", 0.1979, 0.5169, 0.3442], ["N", 0.8785, 0.6955, 0.0123], ["N", 0.6264, 0.2884, 0.9599], ["N", 0.9417, 0.0928, 0.2418], ["N", 0.4169, 0.5421, 0.3169], ["N", 0.3988, 0.1996, 0.6858], ["Al", 0.216, 0.2705, 0.3601], ["B", 0.1264, 0.8646, 0.9174], ["N", 0.2632, 0.5266, 0.7948], ["N", 0.4679, 0.5024, 0.7247], ["N", 0.0364, 0.4193, 0.8744], ["B", 0.3622, 0.4844, 0.0293], ["N", 0.9852, 0.5332, 0.3694], ["B", 0.6868, 0.5388, 0.5198], ["B", 0.0844, 0.0737, 0.9453], ["B", 0.8218, 0.7832, 0.5134], ["Al", 0.6953, 0.9865, 0.4793], ["Al", 0.5187, 0.6069, 0.9857], ["B", 0.1954, 0.8469, 0.3812], ["N", 0.1976, 0.3224, 0.1991], ["Al", 0.8838, 0.1508, 0.844], ["N", 0.3118, 0.0549, 0.1017], ["N", 0.5876, 0.4158, 0.2346], ["Al", 0.0107, 0.9037, 0.5368], ["Al", 0.0749, 0.1918, 0.1965], ["N", 0.7025, 0.9353, 0.2016], ["N", 0.9095, 0.6432, 0.7406], ["N", 0.0843, 0.3612, 0.4394], ["N", 0.9587, 0.2955, 0.1333], ["B", 0.6536, 0.0432, 0.2423], ["N", 0.4442, 0.9483, 0.7601], ["B", 0.8061, 0.6332, 0.6721], ["N", 0.3123, 0.542, 0.5254], ["Al", 0.221, 0.679, 0.5448], ["N", 0.6372, 0.1441, 0.1721], ["Al", 0.7486, 0.8049, 0.2874], ["Al", 0.6895, 0.1549, 0.0251], ["B", 0.0935, 0.4725, 0.3912], ["Al", 0.3699, 0.0861, 0.7963], ["B", 0.8053, 0.1982, 0.5536], ["N", 0.313, 0.8515, 0.0388], ["N", 0.4356, 0.535, 0.1189], ["Al", 0.4228, 0.7822, 0.7516], ["N", 0.6556, 0.5671, 0.8995], ["N", 0.157, 0.3367, 0.6541], ["N", 0.7341, 0.8385, 0.445], ["B", 0.5734, 0.7124, 0.1761], ["Al", 0.3147, 0.7941, 0.1849], ["Al", 0.2191, 0.4844, 0.6458], ["N", 0.8525, 0.1593, 0.9991], ["Al", 0.1301, 0.0665, 0.4375], ["Al", 0.9247, 0.7486, 0.8619], ["B", 0.1312, 0.2997, 0.5341], ["N", 0.1777, 0.1278, 0.3016], ["B", 0.5393, 0.961, 0.7036], ["N", 0.2573, 0.6498, 0.2055], ["B", 0.4879, 0.481, 0.2266], ["N", 0.7642, 0.7338, 0.6129], ["B", 0.4548, 0.2717, 0.6202], ["B", 0.8899, 0.7807, 0.1146], ["Al", 0.8138, 0.3975, 0.6713], ["Al", 0.9022, 0.4373, 0.4733], ["Al", 0.1749, 0.4635, 0.9078], ["N", 0.4804, 0.2119, 0.3605], ["N", 0.0913, 0.7668, 0.8735], ["N", 0.8761, 0.3134, 0.7964], ["Al", 0.6948, 0.8153, 0.727], ["N", 0.8529, 0.4232, 0.9954], ["B", 0.7456, 0.9351, 0.0866], ["N", 0.4123, 0.7097, 0.8962], ["N", 0.1814, 0.1909, 0.5138], ["N", 0.6211, 0.0489, 0.3645], ["N", 0.2801, 0.7726, 0.6743], ["N", 0.6484, 0.6722, 0.2718], ["N", 0.4015, 0.2584, 0.1134], ["N", 0.6046, 0.7171, 0.0609], ["B", 0.3831, 0.6162, 0.2116], ["Al", 0.9823, 0.703, 0.3604], ["Al", 0.7229, 0.7081, 0.9656], ["N", 0.5751, 0.5937, 0.5027], ["Al", 0.2443, 0.1935, 0.653], ["Al", 0.6988, 0.4211, 0.9494], ["B", 0.2993, 0.2961, 0.1551], ["N", 0.0507, 0.1294, 0.0486], ["Al", 0.1796, 0.4923, 0.1748], ["B", 0.9917, 0.5804, 0.67], ["N", 0.392, 0.1642, 0.9276], ["N", 0.9399, 0.7745, 0.4901], ["N", 0.7261, 0.5322, 0.6534], ["B", 0.4365, 0.3025, 0.4284], ["N", 0.4137, 0.0086, 0.3735], ["B", 0.8801, 0.3825, 0.1191], ["N", 0.7661, 0.0934, 0.5765], ["B", 0.9566, 0.5128, 0.2473], ["N", 0.868, 0.8947, 0.0725], ["Al", 0.9181, 0.0363, 0.102], ["N", 0.8951, 0.7496, 0.2341], ["N", 0.0366, 0.0971, 0.8364], ["Al", 0.5992, 0.5794, 0.7499], ["N", 0.4895, 0.3439, 0.5389], ["B", 0.388, 0.4947, 0.8133], ["B", 0.3664, 0.1477, 0.0444], ["N", 0.2385, 0.8868, 0.2777], ["N", 0.7787, 0.0427, 0.7925], ["N", 0.9511, 0.4704, 0.6262], ["N", 0.6423, 0.9535, 0.6502], ["N", 0.7725, 0.8297, 0.8585], ["Al", 0.1891, 0.6813, 0.7708], ["B", 0.2047, 0.6391, 0.3143], ["Al", 0.4729, 0.2986, 0.9564], ["B", 0.7362, 0.0392, 0.682]]}, "structure_after_r2scan": {"lattice_angstrom": [[11.76, 0.066, 0.004], [0.066, 11.624, 0.078], [0.004, 0.078, 11.824]], "sites_fractional": [["N", 0.1608, 0.7227, 0.3944], ["N", 0.2453, 0.4836, 0.0358], ["Al", 0.9141, 0.557, 0.0686], ["Al", 0.5504, 0.261, 0.2255], ["N", 0.0538, 0.9415, 0.6792], ["N", 0.1115, 0.6119, 0.65], ["N", 0.4294, 0.4582, 0.9291], ["N", 0.8437, 0.4747, 0.2018], ["Al", 0.5131, 0.6688, 0.3633], ["N", 0.4819, 0.8035, 0.4548], ["B", 0.2631, 0.9662, 0.0356], ["B", 0.5071, 0.0932, 0.3713], ["N", 0.1618, 0.9686, 0.9613], ["B", 0.3659, 0.783, 0.9668], ["N", 0.2232, 0.0531, 0.7295], ["B", 0.3175, 0.4847, 0.3983], ["B", 0.7493, 0.9578, 0.8839], ["Al", 0.2926, 0.0334, 0.262], ["B", 0.4473, 0.9031, 0.4094], ["N", 0.4538, 0.7299, 0.2177], ["N", 0.3345, 0.3593, 0.3971], ["N", 0.7004, 0.9946, 0.9869], ["B", 0.9463, 0.0518, 0.3428], ["N", 0.5619, 0.733, 0.705], ["Al", 0.7079, 0.5117, 0.2874], ["Al", 0.6049, 0.7449, 0.5454], ["B", 0.9237, 0.3853, 0.8968], ["B", 0.9525, 0.2125, 0.0465], ["N", 0.8419, 0.3006, 0.5464], ["N", 0.7616, 0.5, 0.4375], ["N", 0.1716, 0.9156, 0.4828], ["Al", 0.4606, 0.5016, 0.5707], ["N", 0.9725, 0.035, 0.4512], ["Al", 0.2082, 0.9168, 0.6389], ["Al", 0.0221, 0.3675, 0.7284], ["N", 0.0347, 0.5369, 0.1601], ["B", 0.0946, 0.0309, 0.747], ["N", 0.1981, 0.5181, 0.3448], ["N", 0.8783, 0.6948, 0.0131], ["N", 0.6267, 0.288, 0.9595], ["N", 0.9463, 0.0838, 0.2366], ["N", 0.417, 0.542, 0.3175], ["N", 0.3972, 0.1991, 0.6872], ["Al", 0.2139, 0.2731, 0.3589], ["B", 0.1288, 0.8631, 0.919], ["N", 0.2642, 0.5252, 0.7941], ["N", 0.4684, 0.5005, 0.7253], ["N", 0.0375, 0.4195, 0.8751], ["B", 0.3623, 0.4875, 0.0301], ["N", 0.9851, 0.5344, 0.3683], ["B", 0.6874, 0.537, 0.5209], ["B", 0.0857, 0.0748, 0.9435], ["B", 0.8212, 0.7828, 0.5152], ["Al", 0.6953, 0.9849, 0.4785], ["Al", 0.5185, 0.607, 0.9846], ["B", 0.1934, 0.8481, 0.3797], ["N", 0.1983, 0.3254, 0.198], ["Al", 0.8833, 0.1514, 0.8443], ["N", 0.3089, 0.0569, 0.1026], ["N", 0.5883, 0.416, 0.2348], ["Al", 0.0091, 0.9048, 0.5371], ["Al", 0.0751, 0.1898, 0.1941], ["N", 0.7038, 0.9326, 0.1997], ["N", 0.9097, 0.643, 0.7416], ["N", 0.0847, 0.3612, 0.4386], ["N", 0.9574, 0.2933, 0.1344], ["B", 0.6537, 0.0399, 0.2411], ["N", 0.4446, 0.9483, 0.7651], ["B", 0.8062, 0.632, 0.6739], ["N", 0.3118, 0.5426, 0.5256], ["Al", 0.22, 0.6808, 0.5446], ["N", 0.6365, 0.1428, 0.172], ["Al", 0.7472, 0.8029, 0.2881], ["Al", 0.6909, 0.1548, 0.0267], ["B", 0.094, 0.4736, 0.39], ["Al", 0.3678, 0.0864, 0.7994], ["B", 0.8123, 0.1932, 0.5529], ["N", 0.3155, 0.8529, 0.039], ["N", 0.4349, 0.5367, 0.1198], ["Al", 0.4213, 0.7821, 0.751], ["N", 0.6553, 0.5684, 0.8991], ["N", 0.1565, 0.336, 0.6528], ["N", 0.7323, 0.8351, 0.4453], ["B", 0.5732, 0.7128, 0.1753], ["Al", 0.3152, 0.7962, 0.1858], ["Al", 0.22, 0.4841, 0.6463], ["N", 0.8539, 0.1592, 0.9993], ["Al", 0.1285, 0.0671, 0.4363], ["Al", 0.9243, 0.7486, 0.862], ["B", 0.1309, 0.298, 0.5335], ["N", 0.1764, 0.1304, 0.3021], ["B", 0.5386, 0.9619, 0.7076], ["N", 0.2571, 0.6516, 0.2055], ["B", 0.4883, 0.4815, 0.2277], ["N", 0.7641, 0.7351, 0.6159], ["B", 0.4526, 0.2715, 0.6203], ["B", 0.8903, 0.7799, 0.1154], ["Al", 0.8164, 0.3969, 0.6706], ["Al", 0.9054, 0.437, 0.4742], ["Al", 0.1752, 0.4654, 0.9085], ["N", 0.4823, 0.212, 0.361], ["N", 0.0926, 0.7657, 0.8746], ["N", 0.8777, 0.3152, 0.7979], ["Al", 0.6914, 0.8151, 0.728], ["N", 0.8532, 0.4229, 0.9957], ["B", 0.7461, 0.9348, 0.0856], ["N", 0.4104, 0.7091, 0.8956], ["N", 0.1808, 0.188, 0.5146], ["N", 0.6198, 0.0436, 0.3626], ["N", 0.2795, 0.7737, 0.6734], ["N", 0.6479, 0.671, 0.2714], ["N", 0.4025, 0.26, 0.1143], ["N", 0.6043, 0.716, 0.061], ["B", 0.3826, 0.6168, 0.2124], ["Al", 0.9823, 0.7051, 0.3606], ["Al", 0.722, 0.7078, 0.9659], ["N", 0.5755, 0.5925, 0.5031], ["Al", 0.2432, 0.1921, 0.6524], ["Al", 0.6991, 0.4214, 0.9494], ["B", 0.2996, 0.2977, 0.1549], ["N", 0.0541, 0.1327, 0.0451], ["Al", 0.181, 0.4964, 0.1739], ["B", 0.9922, 0.5817, 0.67], ["N", 0.3881, 0.1671, 0.9288], ["N", 0.939, 0.7746, 0.4912], ["N", 0.7263, 0.531, 0.6551], ["B", 0.436, 0.3015, 0.428], ["N", 0.4122, 0.0097, 0.3717], ["B", 0.8786, 0.3817, 0.1209], ["N", 0.768, 0.0889, 0.5752], ["B", 0.956, 0.5145, 0.2473], ["N", 0.8693, 0.8944, 0.0682], ["Al", 0.9225, 0.0345, 0.0964], ["N", 0.8942, 0.75, 0.2348], ["N", 0.036, 0.0969, 0.8355], ["Al", 0.5991, 0.5777, 0.7501], ["N", 0.4885, 0.3426, 0.5383], ["B", 0.3889, 0.4949, 0.8143], ["B", 0.3639, 0.1495, 0.0453], ["N", 0.2364, 0.8887, 0.2766], ["N", 0.7784, 0.0445, 0.7922], ["N", 0.9521, 0.4719, 0.6253], ["N", 0.6405, 0.9563, 0.6531], ["N", 0.77, 0.8297, 0.858], ["Al", 0.1892, 0.6821, 0.7698], ["B", 0.2045, 0.64, 0.3137], ["Al", 0.4731, 0.2993, 0.9578], ["B", 0.7361, 0.0393, 0.6822]]}, "run_times": ["r²SCAN and HSE06 on the channel's crystal in our DFT code (8 atoms): 279 s on 16 vCPUs (AMD EPYC).", "melt, quench and vibrations of the glass with PET-MAD, 6 runs (148 atoms): 2,502 to 3,909 s each on 4 vCPUs (AMD EPYC, Intel Xeon).", "r²SCAN relaxation of the glass in our DFT code, 6 runs (148 atoms): 142 to 265 s each on 16 vCPUs (AMD EPYC, Intel Xeon).", "levels of the glass in our DFT code, once with HSE06 and twice with dielectric-dependent PBE0, 6 runs (148 atoms): 156 to 377 s each on 16 vCPUs (AMD EPYC, Intel Xeon).", "melt and quench of the insulator on the channel with PET-MAD, 10 runs (308 atoms): 1,417 to 2,510 s each on 16 vCPUs (AMD EPYC).", "r²SCAN relaxation of the stack in our DFT code, 10 runs (308 atoms): 220 to 495 s each on 16 vCPUs (AMD EPYC, Intel Xeon)."]}